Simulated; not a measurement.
{"formula": "La3PtGa5O14", "space_group": "P321", "property": "refractive index and optical absorption", "method": {"name": "r²SCAN by independent particles, moved to HSE06's gap, without excitons, local fields, phonons or spin–orbit coupling", "program": "dft", "known_error": "In our tests on 54 crystals with direct gaps over 1.2 eV, it missed the refractive index measured below the gap by 3% on average, while Abbe numbers were about a quarter too high, and absorption near the edge was often only half the measured."}, "notes": ["If p, d or f levels of Pt form a band edge, spin–orbit coupling mixes them, which can brighten a weak or forbidden transition, though not one that parity forbids, and can shrink the spread between polarisations. r²SCAN misplaces the f levels of La, so the transitions from or to them are unreliable.", "If this gap lies between the filled and the empty d levels of Pt, excitations within that shell can absorb light far below it.", "The onsets share the error of HSE06's gap. We have no test on such crystals, and in our tests on nine compounds of Pd, Pt or Ir without moments, none an oxide, fluoride or chloride, HSE06 missed the measured gap by 0.3 eV on average, either way.", "Coordinates of k are in the reciprocal axes of the conventional cell.", "The remaining notes are on the crystal's structure and ground state.", "In our tests on compounds of Rh, Ir, Pd, Pt or Au with oxygen or a halogen, the gap in r²SCAN was typically 30 to 50% narrower than HSE06's, which may itself be too wide.", "With spin–orbit coupling a gap in r²SCAN is usually too narrow, so it needn't be nearer the real one than the gap without."], "caution": "Some of these results are doubtful; see the notes after them.", "structure": {"cell": {"a": 8.234, "c": 5.187}, "sites": [["La", "3e", 0.422, 0, 0], ["Pt", "1a", 0, 0, 0], ["Ga", "2d", "1/3", "2/3", 0.4695], ["Ga", "3f", 0.7567, 0, 0.5], ["O", "2d", "1/3", "2/3", 0.8178], ["O", "6g", 0.0833, 0.2217, 0.7605], ["O", "6g", 0.1472, 0.6893, 0.3044]], "relaxed_in": "r²SCAN", "starting_structure": "a guess, made by putting other elements into another crystal's structure, and relaxing or resizing it with learned potentials"}, "values": {"refractive_index_at_long_wavelengths": 1.95, "electronic_permittivity": 3.8, "refractive_index_at_589_nm": 1.99, "refractive_index_at_589_nm_by_polarisation": {"across c": 1.97, "along c": 2.02}, "birefringence_at_long_wavelengths": 0.044, "birefringence_at_589_nm": 0.048, "abbe_number": 37, "onset_of_direct_absorption_at_1_per_μm_eV": 4.4, "onset_above_band_gap_eV": 0.22, "onset_of_direct_absorption_at_10_per_μm_eV": 5.63, "direct_absorption_at_589_nm_per_μm": 0, "efficiency_of_an_ideal_solar_cell_0.5_μm_thick_by_direct_absorption_percent": 0.0}, "ground_state": {"method": "r²SCAN", "program": "dft", "energy_above_hull_meV_per_atom": 0, "magnetic_order": "none"}, "notes_on_the_results": {"notes": ["Every transition is moved up by 1.37 eV, which makes the least direct gap 4.26 eV, as in HSE06. The band gap in HSE06 is 4.17 eV, and without phonons nothing is absorbed between the two.", "The transition across r²SCAN's least direct gap, at a point near k = (0.32, 0.34, 0.44), is forbidden or nearly so: its Kane energy 2|p|²/m is under 0.01 eV. The first transition at that point whose mean Kane energy is 1 eV or more lies 2.82 eV higher.", "Some polarisation reaches 1 per μm at 4.38 eV, and at 4.49 eV all of them do, a spread of 0.11 eV. By axis, it is first reached at 4.38 eV across c and 4.49 eV along c.", "Up to 11 eV, the mean ε₂, smoothed, has peaks of 0.45 at 4.8 eV, 4.1 at 7.2 eV and 4.1 at 9.3 eV.", "Spin–orbit coupling, which is left out, narrows the least direct gap by 0.08 eV, and may move the onsets by as much."]}, "run_times": {"this_property": ["HSE06 single point with band energies (23 atoms, 36 k-points, bands at 4 k-points): 2.1 min on 16 vCPUs (AMD EPYC).", "r²SCAN single point with independent-particle optics, 2 runs (23 atoms, 72 k-points): 23 s (1 k-point for the optics, 77 empty bands) and 7.5 min (108 empty bands) on 4 vCPUs (AMD EPYC).", "Together these used 65 vCPU-minutes."]}}